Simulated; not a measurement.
{"formula": "Ag2Au3Zn6", "space_group": "Cmmm", "property": "Bader charges", "method": {"name": "r²SCAN, with Bader's analysis of the density", "program": "our DFT code", "known_error": "In our tests on over 100 crystals, our DFT code's and VASP's mean charges of an element differed by 0.01 e in the median, and by about 0.3 e at most, in perchlorates, where our DFT code's match a calculation with all the electrons."}, "notes": ["Sites are numbered by element in the order of the structure's list, and are given only where an element's atoms differ by 0.05 e or more.", "A Bader charge is not an oxidation state: in a salt it's usually smaller, and in an alloy it also counts how the atoms share the space.", "Our own script averages the atoms' charges, and gives any maximum of the density on a bond between two like atoms of a non-metal or metalloid to those atoms.", "Electrons between the atoms, as in an electride, count as an atom's unless the density has a maximum there.", "The values leave out spin–orbit coupling."], "values": {"mean_charges_e": {"Ag": -0.21, "Au": -0.58, "Zn": 0.36}, "charges_of_unlike_sites_e": {"Au1": -0.4, "Au2": -0.67, "Zn1": 0.28, "Zn2": 0.4}, "mean_basin_volumes_Å3": {"Ag": 16.7, "Au": 21.4, "Zn": 13.4}}, "structure": {"cell": {"a": 8.473, "b": 14.706, "c": 2.858}, "sites": [["Ag", "4g", 0.2156, 0, 0], ["Au", "2c", 0.5, 0, 0.5], ["Au", "4i", 0, 0.2464, 0], ["Zn", "4j", 0, 0.0934, 0.5], ["Zn", "8q", 0.2034, 0.3451, 0.5]], "relaxed_in": "r²SCAN", "starting_structure": "a calculated one from the Alexandria database"}, "ground_state": {"method": "r²SCAN", "program": "our DFT code", "energy_above_hull_meV_per_atom": 98, "magnetic_order": "none"}, "run_times": {"this_property": ["Our DFT code, r²SCAN single point with Bader charges (11 atoms, 480 k-points): 64 s on 4 vCPUs (Intel Xeon)."]}}